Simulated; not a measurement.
{"formula": "Ti3PdZn2", "space_group": "Pmmm", "property": "plasma frequency and Fermi velocity", "method": {"name": "r²SCAN", "program": "The DFT code and BoltzTraP2 26.3.1", "known_error": "In our tests on 28 metals, its plasma frequencies missed the measured ones by 13% in the median and were mostly too high, most of all in the magnets Fe and FeSn, at 1.7 and 2.6 times the measured."}, "notes": ["BoltzTraP2 interpolated the bands from 3519 irreducible k-points. The sums over the Fermi surface are at 300 K, without spin–orbit coupling. The plasma frequency is Drude's, unscreened. All electrons are taken to have one mean free path λ, which isn't calculated. Correlations that make electrons heavier are left out.", "These are the figures of the magnetic order that is given, and can change much with that order.", "The remaining notes are on the crystal's structure and ground state.", "r²SCAN can give a metal moments that are too large, or that the real one lacks, and can choose the wrong order."], "caution": "The crystal's structure or ground state is in some doubt; see the notes after the results.", "structure": {"cell": {"a": 2.809, "b": 3.895, "c": 8.441}, "sites": [["Ti", "1a", 0, 0, 0], ["Ti", "2q", 0, 0, 0.3326], ["Pd", "1h", 0.5, 0.5, 0.5], ["Zn", "2t", 0.5, 0.5, 0.1675]], "relaxed_in": "r²SCAN", "starting_structure": "a calculated one from the Alexandria database"}, "values": {"plasma_frequency_eV": 3.9, "rms_fermi_velocity_1e5_m_per_s": 3.74, "resistivity_times_mean_free_path_1e-16_ohm_m2": 12.9, "lowest_plasma_frequency_eV": 3.73, "highest_plasma_frequency_eV": 4.1, "resistivity_times_mean_free_path_along_best_axis_1e-16_ohm_m2": 11.8, "resistivity_times_mean_free_path_along_worst_axis_1e-16_ohm_m2": 14.2}, "ground_state": {"method": "r²SCAN", "program": "dft", "energy_above_hull_meV_per_atom": 26, "magnetic_order": "antiferromagnetic"}, "notes_on_the_results": {"notes": ["The plasma frequency is 4.10 eV along c, 3.86 along a and 3.73 along b, with a root mean square of 3.90. On their own k-mesh, these sums have 0.64 states per eV and atom at the Fermi level.", "The resistivity times λ is 11.8 × 10⁻¹⁶ Ω m² along c, 13.0 along a and 14.2 along b, with a harmonic mean of 12.9.", "The remaining notes are on the crystal's structure and ground state.", "The crystal's relaxation began in space group P4/mmm with 6 atoms in the primitive cell, and didn't keep that symmetry.", "Against the structure on which the magnetic orders were first compared, the lowest one's relaxation strains the crystal by up to 19.0%."]}, "run_times": {"this_property": ["r²SCAN single point with band energies, 15 runs (12 atoms, 512 k-points, spin-polarised): from 16 s (bands at 87 k-points) to 2.2 min (bands at 645 k-points) on 16 vCPUs, summing to 16 min.", "BoltzTraP2, band interpolation and Boltzmann transport, 4 runs (12 atoms, 20 bands): from 6 s (87 irreducible k-points) to 10 s (1,290 irreducible k-points) on 4 vCPUs (AMD EPYC), summing to 31 s.", "BoltzTraP2, band interpolation and Boltzmann transport (12 atoms, 20 bands, 3,519 irreducible k-points): 47 s on 32 vCPUs (AMD EPYC).", "Together these used 4.8 vCPU-hours."]}}